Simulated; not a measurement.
{"formula": "Li2MgTl", "space_group": "Fm-3m", "property": "optical response and colour of a metal", "method": {"name": "r²SCAN", "program": "dft", "known_error": "In our tests on 21 metals, its reflectance near 633 nm missed the measured one by 4 percentage points in the median, but by 19 to 28 in copper, TiN and AuAl₂, and in an earlier test by 38 in VN."}, "notes": ["The spectrum is that of independent particles, without local fields or spin–orbit coupling. The free electrons' damping isn't calculated, but taken as 0.1 eV. The transitions between bands are smeared by 0.1 eV, and their lifetimes, which would smooth peaks and dips, are left out.", "A reflectance is a flat surface's at normal incidence, and the colour is that of its mirror reflection in daylight. They and ε are means over polarisations. The film is free-standing and has that mean ε, and the sunlight is AM1.5G. The sphere is far smaller than the wavelength, and a value for a range is a mean over photon energy. The dip is the lowest clear local minimum from 390 to 750 nm, and its place is only rough.", "The lowest plasmon is taken as the first energy at which ε₁ rises through zero with an ε₂ under 2, or under 5 if that zero is sharp. The strongest peak of energy loss can lie far higher. Over 8 eV ε₁ often grazes zero, so the plasmon can be many eV wide, and another zero could have counted. Its energy hasn't been tested against measurement.", "The remaining notes are on the crystal's structure and ground state.", "A real form can lie above another if it is made at high pressure or temperature. DFT can also misrank two forms, as r²SCAN puts rutile above anatase, and hcp Co above bcc."], "structure": {"cell": {"a": 6.705}, "sites": [["Li", "8c", 0.25, 0.25, 0.25], ["Mg", "4a", 0, 0, 0], ["Tl", "4b", 0.5, 0.5, 0.5]], "relaxed_in": "r²SCAN", "starting_structure": "a measured one from the Crystallography Open Database"}, "values": {"unscreened_plasma_energy_of_free_electrons_eV": 6.78, "lowest_plasmon_eV": 10.56, "interband_onset_eV": null, "reflectance_percent": {"450 nm": 77, "550 nm": 74, "633 nm": 55, "650 nm": 53}, "permittivity_at_633_nm": {"ε1": 4.9, "ε2": 26}, "dip_in_reflectance": {"wavelength_nm": 670, "reflectance_percent": 53}, "interband_ε2": {"0.5 eV": 25, "0.75 eV": 13, "1 eV": 12, "1.25 eV": 13, "1.5 eV": 19, "2 eV": 29, "3 eV": 6.8, "5 eV": 3.0}, "colour_CIELAB": {"L*": 87, "a*": -9, "b*": -5, "C*": 10}, "sunlight_absorbed_by_an_opaque_piece_percent": 29, "daylight_through_a_10_nm_film_percent": 13, "absorption_of_a_small_sphere_in_water_um2_per_um3": {"400 to 700 nm": 11, "700 to 1350 nm": 6.4}, "mean_interband_ε2_from_800_to_2500_nm": 15}, "ground_state": {"method": "r²SCAN", "program": "dft", "energy_above_hull_meV_per_atom": 33, "magnetic_order": "none"}, "notes_on_the_results": {"notes": ["The mean ε₁ first rises through zero at 1.81 eV, but with an ε₂ of 19 that is too damped to count as a plasmon. The lowest zero that is sharp, or has little loss, is the plasmon at 10.56 eV.", "Up to 8 eV, the mean ε₂ of the transitions between bands has a local peak of 39 at 2.1 eV. It is already over 1 at 0.3 eV, the lowest energy that is looked at, so no onset is given. A clear window, in which it stays under 1 just above the plasmon, is looked for only where the plasmon lies under 5 eV.", "Between 0.5 and 5 eV, a small sphere of it in water absorbs with its most prominent peak at 1.75 eV, where its cross-section for each volume is 10 μm² per μm³ and ε is −1.8 + 19i. By 5 eV that cross-section has risen further, to 161. The sphere's plasmon needs ε₁ near −3.5 and a small ε₂.", "The remaining notes are on the crystal's structure and ground state.", "The crystal lies 33 meV per atom above another structure of this formula, one built by analogy with a form of Li₂MgSi, in space group P-43m."]}, "run_times": {"this_property": ["r²SCAN single point with independent-particle optics (4 atoms, 9×9×9 k-mesh, 23 empty bands): 19 s on 4 vCPUs (AMD EPYC)."]}}